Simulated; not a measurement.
{"material": "amorphous In₆₇Sn₁₈Zn₉Al₆ oxide", "nominal_atomic_percent": {"Al": 2.36, "In": 26.33, "O": 60.71, "Sn": 7.07, "Zn": 3.54}, "how_its_cells_were_made": "The learned potential PET-MAD-S 1.6 cooled 6 melts of about 99 atoms (starting temperature 3100 to 3600 K) at 68 to 220 K/ps, with its pressure corrected to DFT's, to 45% of their starting temperature, and then to 300 K in a few ps. VASP, in r²SCAN+rVV10 without spin, then relaxed each glass's atoms and volume at 0 K. Springs kept the hot anions from pairing. So fast a quench leaves more disorder than a real glass has, and the composition may really crystallise or unmix.", "cells": 6, "density": {"method": "The volume that VASP's r²SCAN+rVV10 gave after the learned potential's quench.", "known_error": "It was 4% from the measured density (root mean square) in 45 oxide glasses and dense films.", "g_per_cm3": 6.66}, "thermal_conductivity": {"method": "Calculated by the harmonic theory of Allen and Feldman, in r²SCAN+rVV10 without spin, by our plane-wave PAW DFT code. That relaxed each cell's atoms again at its volume, to 0.003 eV/Å, and found its force constants by perturbation theory, at 500 eV and Γ. They were interpolated to 4×4×4 wavevectors, with the long-ranged forces of the Born charges. A mode's diffusivity sums its couplings to the others by the heat flux, and we gave that sum's delta function a Gaussian's standard deviation of 1 to 1.1 meV, which is four spacings of the lower half of the modes. The modes have Bose–Einstein statistics, and the structure is frozen at every temperature. Anharmonicity, the long free paths of sound waves, any electrons' heat and a film's interfaces are left out.", "known_error": "It usually reads low, and it failed its check on films. For about 55 bulk oxide glasses at room temperature, it gave a median 0.8 of the measured value, and 0.65 to 1.1 for eight in ten. About a quarter of those were measured as diffusivities, which we multiplied by our own heat capacities. For 19 oxide and nitride films the median was 0.8 too, but that range was 0.5 to 1.6, and it predicted the changes between one laboratory's films no better than assuming none. In–Zn and In–Ga–Zn oxides read 0.45 to 0.75, and no oxide of Hf or Zr could be checked. Other temperatures are nearly unchecked, and the cold values can be much lower still, as Si₃N₄'s was at 100 K.", "numerical_tests": "In tests on three to fourteen oxide cells each, other k-points, a higher cutoff or HSE06 moved the value at 300 K by under 2%. Twice the atoms moved Al₂O₃'s by 2%, and SiO₂'s by −1 ± 8%. VASP's force constants, with our own sum, agreed within 3% in two cells.", "at_300_k_w_per_m_k": 0.808, "its_standard_error_over_the_cells": 0.01, "by_cell_at_300_k_w_per_m_k": {"1": 0.801, "2": 0.829, "3": 0.833, "4": 0.813, "5": 0.806, "6": 0.764}, "thermal_diffusivity_at_300_k_mm2_per_s": 0.319, "by_temperature_w_per_m_k": {"100 K": 0.443, "150 K": 0.588, "200 K": 0.69, "250 K": 0.76, "300 K": 0.808, "400 K": 0.866, "500 K": 0.897, "600 K": 0.915}}, "minimum_thermal_conductivity": {"method": "Cahill and Pohl's formula, for comparison, with the speeds of sound from Voigt's averages of VASP's r²SCAN+rVV10 elastic constants. For those a learned potential proposed how the ions follow a strain.", "known_error": "For about 75 oxides and nitrides, the value at 300 K was a median 1.0 times the measured one, and 0.7 to 1.6 for eight in ten. Such cells' Young's moduli average about a fifth under the measured ones, so the speeds are probably a tenth low.", "longitudinal_and_transverse_speeds_km_per_s": [5.15, 2.62], "at_300_k_w_per_m_k": 0.94, "at_high_temperature_w_per_m_k": 1.1}, "thermodynamics": {"method": "Our harmonic sums over the same r²SCAN+rVV10 modes of our DFT code, at constant volume.", "known_error": "They weren't checked against measurements. They leave out anharmonicity, expansion, the glass transition and the configurational entropy.", "heat_capacity_j_per_g_k": {"100 K": 0.167, "150 K": 0.245, "200 K": 0.305, "250 K": 0.348, "300 K": 0.38, "400 K": 0.419, "500 K": 0.44, "600 K": 0.453}, "vibrational_entropy_at_300_k_j_per_k_and_mole_of_atoms": 21.4, "zero_point_energy_mev_per_atom": 63.2}, "vibrations": {"method": "Our sums over the same harmonic r²SCAN+rVV10 modes and Allen–Feldman diffusivities of our DFT code, with the cells pooled. A participation ratio is 1 where all atoms share a mode's energy equally.", "known_error": "They weren't checked against measurements. In four cells of various glasses, VASP's wavenumbers agreed within about 5 cm⁻¹ (root mean square). So small a cell describes the lowest band poorly, and overstates a localised mode's participation ratio.", "columns": ["per cent of the modes", "their mean diffusivity in mm²/s", "per cent of the conductivity at 300 K", "their mean participation ratio at Γ", "per cent of the infrared intensity at Γ, by the Born charges of every cell"], "by_wavenumber_per_cm": {"0 to 50": [1.6, 0.878, 5.7, 0.12, 0.3], "50 to 100": [9.0, 0.465, 16.5, 0.25, 1.5], "100 to 150": [11.9, 0.42, 19.4, 0.3, 2.3], "150 to 200": [9.7, 0.386, 14.1, 0.35, 4.2], "200 to 250": [8.5, 0.272, 8.4, 0.35, 6.2], "250 to 300": [7.1, 0.205, 5.1, 0.33, 8.6], "300 to 350": [6.7, 0.217, 4.7, 0.3, 11.7], "350 to 400": [6.8, 0.26, 5.4, 0.29, 15.1], "400 to 450": [7.0, 0.285, 5.7, 0.29, 14.1], "450 to 500": [6.9, 0.278, 5.1, 0.29, 11.2], "500 to 550": [6.5, 0.252, 4.0, 0.27, 7.4], "550 to 600": [6.0, 0.219, 2.9, 0.23, 5.4], "600 to 650": [5.2, 0.173, 1.8, 0.17, 4.8], "650 to 700": [3.7, 0.116, 0.8, 0.12, 3.3], "700 to 750": [2.0, 0.07, 0.2, 0.06, 1.9], "750 to 800": [1.0, 0.02, 0.0, 0.03, 1.1], "800 to 850": [0.4, 0.019, 0.0, 0.03, 0.7], "850 to 900": [0.1, 0.026, 0.0, 0.03, 0.1], "900 to 950": [0.1, 0.007, 0.0, 0.03, 0.1]}}, "dielectric_response": {"method": "Perturbation theory in r²SCAN+rVV10 by our DFT code, on a shifted 2×2×2 mesh, with the ions' part from the harmonic modes at Γ. One soft mode can dominate that part in a cell, so these are medians over every cell.", "known_error": "These weren't themselves checked against measurements. In 356 oxide cells both constants were a median 2% above those of a method in VASP, whose static constant erred by about 25% against measured oxides. That one was 1.6 to 1.8 times too high for five of nine films with much La or Zr, and only 0.4 to 0.6 of the four highest measured constants, those of Nb₂O₅, SrTa₂O₆, LaLuO₃ and a bismuth borate.", "electronic_dielectric_constant": 4.41, "static_dielectric_constant": 15.5, "mean_born_charges_e": {"Al": 2.83, "In": 3.28, "O": -2.13, "Sn": 4.0, "Zn": 2.17}}, "notes_on_the_results": {"remarks": ["1 of the 6 melts showed Bragg peaks at first, and ended amorphous only when cooled again, faster."]}, "run_times": ["r²SCAN+rVV10 relaxation, perturbation theory with a field and Allen–Feldman sums in our DFT code, 6 runs (97 to 102 atoms): 564 to 751 s each on 16 vCPUs (AMD EPYC, Intel Xeon)."]}